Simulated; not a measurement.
{"formula": "PtUSe4", "space_group": "P2/m", "property": "plasma frequency and Fermi velocity", "method": {"name": "r²SCAN+rVV10", "program": "The DFT code and BoltzTraP2 26.3.1", "known_error": "In our tests on 28 metals, its plasma frequencies missed the measured ones by 13% in the median and were mostly too high, most of all in the magnets Fe and FeSn, at 1.7 and 2.6 times the measured."}, "notes": ["BoltzTraP2 interpolated the bands from 549 irreducible k-points. The sums over the Fermi surface are at 300 K, without spin–orbit coupling. The plasma frequency is Drude's, unscreened. All electrons are taken to have one mean free path λ, which isn't calculated. Correlations that make electrons heavier are left out.", "In reality an actinide's 5f bands are much changed by spin–orbit coupling and by correlation, which are left out, so these figures are only a rough guide wherever those bands reach the Fermi level.", "These are the figures of the magnetic order that is given, and can change much with that order.", "The remaining notes are on the crystal's structure and ground state.", "A partly filled 5f shell has several states in r²SCAN, and a calculation can end in one that is up to 0.1 eV per atom above the lowest, with another gap and another ranking of the magnetic orders.", "The ground state's moments on uranium are the spins alone, without the orbital moments that spin–orbit coupling brings. The real moments on uranium, and their order, may be quite different, or they may vanish.", "r²SCAN puts the filled 5f levels of uranium too high and the empty ones too low, which can close a gap.", "r²SCAN+rVV10 can give a metal moments that are too large, or that the real one lacks, and can choose the wrong order."], "caution": "Some of these results are doubtful; see the notes after them.", "structure": {"cell": {"a": 6.12, "b": 3.913, "c": 6.164, "beta": 94.31}, "sites": [["Pt", "1a", 0, 0, 0], ["U", "1e", 0.5, 0.5, 0], ["Se", "2m", 0.3096, 0, 0.7252], ["Se", "2n", 0.1407, 0.5, 0.2437]], "relaxed_in": "r²SCAN+rVV10", "starting_structure": "a calculated one from the Alexandria database"}, "values": {"plasma_frequency_eV": 1.95, "rms_fermi_velocity_1e5_m_per_s": 2.99, "resistivity_times_mean_free_path_1e-16_ohm_m2": 41.9, "lowest_plasma_frequency_eV": 1.03, "highest_plasma_frequency_eV": 2.44, "resistivity_times_mean_free_path_along_best_axis_1e-16_ohm_m2": 28.8, "resistivity_times_mean_free_path_along_worst_axis_1e-16_ohm_m2": 129}, "ground_state": {"method": "r²SCAN+rVV10", "program": "dft", "energy_above_hull_meV_per_atom": 110, "magnetic_order": "antiferromagnetic"}, "notes_on_the_results": {"notes": ["Those differ slightly, which adds to the error of any difference between the runs, and can by itself fail a check.", "The plasma frequency is 2.44 eV at 15° from a, 2.08 along b and 1.03 at 15° from the normal to the ab plane, with a root mean square of 1.95. On their own k-mesh, these sums have 0.40 states per eV and atom at the Fermi level.", "The resistivity times λ is 28.8 × 10⁻¹⁶ Ω m² at 13° from a, 34.3 along b and 129 at 13° from the normal to the ab plane, with a harmonic mean of 41.9."]}, "run_times": {"this_property": ["r²SCAN+rVV10 single point with band energies, 6 runs (12 atoms, 288 k-points, spin-polarised): from 64 s (bands at 204 k-points) to 2.4 min (bands at 549 k-points) on 16 vCPUs (Intel Xeon), summing to 9.7 min.", "r²SCAN+rVV10 single point with band energies, 4 runs (12 atoms, 288 k-points, spin-polarised): from 41 s (bands at 76 k-points) to 3.8 min (bands at 204 k-points) on 16 vCPUs, summing to 7.8 min.", "r²SCAN+rVV10 single point with band energies, 4 runs (12 atoms, 288 k-points, spin-polarised): from 3.0 min (bands at 204 k-points) to 3.6 min (bands at 549 k-points) on 32 vCPUs (Intel Xeon), summing to 13 min.", "BoltzTraP2, band interpolation and Boltzmann transport, 3 runs (12 atoms, 8 bands): from 2 s (76 irreducible k-points) to 4 s (549 irreducible k-points) on 4 vCPUs, summing to 9 s.", "Together these used 12 vCPU-hours."]}}